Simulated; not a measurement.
{"formula": "Y2Pd4GaAl3", "space_group": "P-4m2", "property": "relaxed structure and formation energy", "method": {"name": "r²SCAN", "program": "dft", "known_error": "On alloys and other crystals with few anions or none in our tests, it missed measured formation enthalpies by 0.05 eV per atom and volumes by 1.5% on average. Its competing phases and elements may have used any of our builds. Put on one zero, their energies agreed within 0.13 meV per atom in nine of ten, but about one magnetic run in fifty ended in another state."}, "notes": ["A learned potential took the relaxation's first steps, and DFT finished it. No distortion of lower symmetry was looked for, except any that an order of spins or orbitals brings, so the crystal may be unstable against one.", "The hull is built from a list of measured and predicted phases of these elements, in the same method. Most of those were relaxed by a learned potential and then loosely by DFT, which in a few left the potential's cell as it was.", "In our tests the cohesive energies of 22 transition metals missed by 0.4 eV per atom on average, and a compound carries its elements' errors in proportion.", "The states at the Fermi level are averaged over about 0.1 eV.", "A label such as Pd1 counts that element's sites, in the structure's order.", "Our list of phases has no other structure of this formula, so none was compared."], "values": {"formation_energy_eV_per_atom": -0.878, "energy_above_hull_meV_per_atom": 57, "cohesive_energy_eV_per_atom": 4.7, "band_gap_eV": 0.0, "states_at_fermi_level_per_eV_per_atom": 0.6, "unenhanced_sommerfeld_coefficient_mJ_per_K2_per_mol_of_atoms": 1.42, "density_g_per_cm3": 6.82, "volume_Å3_per_atom": 18.36, "magnetic_order": "none", "dimensions_of_bonding": 3, "is_polar": false, "nearest_neighbours_Å": {"Pd–Al": 2.42, "Pd–Ga": 2.52, "Y–Pd": 3.23}, "neighbours": {"Y": "8 Pd (4 at 3.23 and 4 at 3.31 Å), 6 Al (4 at 3.27 and 2 at 3.29 Å) and 2 Ga at 3.29 Å", "Pd1 and Pd2": "4 Al at 2.49 Å, 4 Pd at 3.02 Å and 4 Y at 3.31 Å [distorted cuboctahedron]", "Pd3": "3 Al (1 at 2.42 and 2 at 2.52 Å), 2 Ga at 2.52 Å and 4 Y at 3.23 Å", "Ga": "4 Pd at 2.52 Å, 4 Al at 3.02 Å and 4 Y at 3.29 Å [distorted cuboctahedron]", "Al1": "4 Pd at 2.52 Å, 4 Ga at 3.02 Å and 4 Y at 3.29 Å [distorted cuboctahedron]", "Al2": "5 Pd (1 at 2.42 and 4 at 2.49 Å) and 4 Y at 3.27 Å"}, "shortest_distances_of_other_pairs_Å": {"Al–Al": 3.95}, "lowest_mixture_of_other_formulas": [{"formula": "YPd2Al3", "space_group": "P6/mmm", "share_of_atoms": 0.3, "formation_energy_eV_per_atom": -0.902, "structure_is_by_analogy": true}, {"formula": "YPd3Al2", "space_group": "P6_3/mmc", "share_of_atoms": 0.3, "formation_energy_eV_per_atom": -0.964, "structure_is_from": "OQMD"}, {"formula": "YPdGa", "space_group": "Pnma", "share_of_atoms": 0.3, "formation_energy_eV_per_atom": -0.944, "structure_is_from": "the Materials Project"}, {"formula": "PdAl", "space_group": "P2_13", "share_of_atoms": 0.1, "formation_energy_eV_per_atom": -0.926, "structure_is_from": "the Materials Project"}], "energy_above_that_mixture_meV_per_atom": 57}, "structure": {"cell": {"a": 4.266, "c": 10.088}, "sites": [["Y", "2g", 0, 0.5, 0.2511], ["Pd", "1a", 0, 0, 0], ["Pd", "1b", 0.5, 0.5, 0], ["Pd", "2g", 0, 0.5, 0.6334], ["Ga", "1c", 0.5, 0.5, 0.5], ["Al", "1d", 0, 0, 0.5], ["Al", "2g", 0, 0.5, 0.8734]], "relaxed_in": "r²SCAN", "before_relaxation": {"source": "a calculated one from the Alexandria database", "space_group": "P-4m2", "cell": {"a": 4.312, "c": 10.065}, "sites": [["Y", "2g", 0, 0.5, 0.2511], ["Pd", "1a", 0, 0, 0], ["Pd", "1b", 0.5, 0.5, 0], ["Pd", "2g", 0, 0.5, 0.6327], ["Ga", "1c", 0.5, 0.5, 0.5], ["Al", "1d", 0, 0, 0.5], ["Al", "2g", 0, 0.5, 0.8738]]}}, "notes_on_the_results": {"notes": ["The formation energy is relative to hcp Y (ferromagnetic in r²SCAN, unlike the real metal; the moments lower that metal by about 40 meV per Y atom), fcc Pd (ferromagnetic in r²SCAN, unlike the real metal; the moments lower that metal by about 10 meV per Pd atom), α-Ga and fcc Al.", "The relaxed crystal is itself among the listed phases, one built by analogy with a form of La₂Pd₄GaAl₃.", "No lower state came from starting with parallel or opposed spins."]}, "run_times": {"relaxation_and_ground_state": ["The learned potential PET-MAD, first guess at the structure, which DFT may not use (10 atoms): 14 s on 4 vCPUs (AMD EPYC).", "r²SCAN single point, 8 runs (10 atoms): from 9 s (196 k-points, light settings) to 32 s (192 k-points, spin-polarised, light settings) on 4 vCPUs (AMD EPYC), summing to 2.6 min.", "r²SCAN single point, 4 runs (20 atoms, spin-polarised, light settings): from 15 s (98 k-points) to 20 s (96 k-points) on 16 vCPUs (AMD EPYC), summing to 68 s.", "r²SCAN relaxation (10 atoms, 196 k-points, 6 steps): 33 s on 4 vCPUs (AMD EPYC).", "r²SCAN single point with band energies (10 atoms, 256 k-points, bands at 126 k-points): 8 s on 16 vCPUs (AMD EPYC).", "Together these used 34 vCPU-minutes."]}}